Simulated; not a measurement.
{"formula": "SiBCNH3Cl5", "space_group": "P2_1/m", "property": "electric field gradients and quadrupole couplings", "method": {"name": "r²SCAN+rVV10", "program": "dft", "known_error": "In our tests on 74 crystals, 83 quadrupole couplings of various elements lay typically 10% from the measured ones, and within 25% four times in five, though small ones can be far off."}, "notes": ["The gradients are for atoms at rest. Vzz is the tensor's principal value of largest size. A coupling is the size of eQVzz/h, for the isotope's tabulated quadrupole moment Q (Stone, IAEA, INDC(NDS)-0833, 2021). A site's number counts its element's sites in the structure's order.", "Our tests had no ²H, and no ¹⁴N in a molecule. Where water or a CH₃, NH₃ or NH₄ group turns, a measured coupling is an average, and can be far smaller.", "The remaining notes are on the crystal's structure and ground state.", "In a crystal of molecules, the gap in r²SCAN+rVV10 was typically 35 to 45% narrower than by G₀W₀ in our tests."], "caution": "Some of these results are doubtful; see the notes after them.", "structure": {"cell": {"a": 7.065, "b": 6.736, "c": 8.899, "beta": 94.73}, "sites": [["Si", "2e", 0.2201, 0.25, 0.1524], ["B", "2e", 0.0976, 0.25, 0.4361], ["C", "2e", 0.8428, 0.25, 0.2276], ["N", "2e", 0.048, 0.25, 0.2794], ["H", "2e", 0.8229, 0.25, 0.1052], ["H", "4f", 0.2248, 0.6183, 0.7301], ["Cl", "2e", 0.0999, 0.25, 0.9364], ["Cl", "2e", 0.3352, 0.25, 0.514], ["Cl", "2e", 0.919, 0.25, 0.5643], ["Cl", "4f", 0.3865, 0.0044, 0.1755]], "relaxed_in": "r²SCAN+rVV10", "starting_structure": "a measured one from the Crystallography Open Database"}, "values": {"sites": {"Si": {"Vzz_1e21_V_per_m2": -3.36, "asymmetry": 0.44}, "B": {"Vzz_1e21_V_per_m2": 2.09, "asymmetry": 0.87, "isotope": "11B", "quadrupole_coupling_size_MHz": 2.05, "highest_NQR_line_MHz": 1.15}, "C": {"Vzz_1e21_V_per_m2": 3.96, "asymmetry": 0.04}, "N": {"Vzz_1e21_V_per_m2": -5.25, "asymmetry": 0.82, "isotope": "14N", "quadrupole_coupling_size_MHz": 2.59, "highest_NQR_line_MHz": 2.48}, "H1": {"Vzz_1e21_V_per_m2": 2.77, "asymmetry": 0.1, "isotope": "2H", "quadrupole_coupling_size_MHz": 0.191, "highest_NQR_line_MHz": 0.148}, "H2": {"Vzz_1e21_V_per_m2": 2.75, "asymmetry": 0.08, "isotope": "2H", "quadrupole_coupling_size_MHz": 0.19, "highest_NQR_line_MHz": 0.146}, "Cl1": {"Vzz_1e21_V_per_m2": 20.0, "asymmetry": 0.0, "Vzz_axis": "towards a neighbouring Si", "isotope": "35Cl", "quadrupole_coupling_size_MHz": 39.5, "highest_NQR_line_MHz": 19.8}, "Cl2": {"Vzz_1e21_V_per_m2": 21.1, "asymmetry": 0.31, "Vzz_axis": "towards a neighbouring B", "isotope": "35Cl", "quadrupole_coupling_size_MHz": 41.6, "highest_NQR_line_MHz": 21.1}, "Cl3": {"Vzz_1e21_V_per_m2": 20.5, "asymmetry": 0.5, "Vzz_axis": "towards a neighbouring B", "isotope": "35Cl", "quadrupole_coupling_size_MHz": 40.5, "highest_NQR_line_MHz": 21.1}, "Cl4": {"Vzz_1e21_V_per_m2": 20.4, "asymmetry": 0.04, "Vzz_axis": "towards a neighbouring Si", "isotope": "35Cl", "quadrupole_coupling_size_MHz": 40.3, "highest_NQR_line_MHz": 20.2}}}, "ground_state": {"method": "r²SCAN+rVV10", "program": "dft", "energy_above_hull_meV_per_atom": 112, "magnetic_order": "none"}, "notes_on_the_results": {"notes": ["By Löwdin's projections, Cl2's p orbital along the axis of Vzz holds 1.48 electrons, and the two across it 1.88 each on average; Cl3's p orbital along the axis of Vzz holds 1.48 electrons, and the two across it 1.88 each on average; Cl4's p orbital along the axis of Vzz holds 1.55 electrons, and the two across it 1.90 each on average. These counts move charge from anions to cations, so they compare only between sites with like neighbours, and to about 0.03 electron. In our tests such counts followed large changes of a gradient, but not always those of about 10%.", "Where the asymmetry is near 1, Vzz's sign and axis say little."]}, "run_times": {"this_property": ["r²SCAN+rVV10 single point with electric field gradients (24 atoms, 96 k-points): 13 s on 16 vCPUs (AMD EPYC).", "r²SCAN+rVV10 single point (24 atoms, 96 k-points): 15 s on 16 vCPUs (AMD EPYC).", "Together these used 7.5 vCPU-minutes."]}}